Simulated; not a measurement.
{"property": "capture of carriers at a defect's level", "host": "wurtzite AlN", "formula": "AlN", "space_group": "P6_3mc", "defect": "C on a site of N next to Zr on a site of Al", "symbol": "C_N–Zr_Al", "level": "(+1/0)", "series": ["Capture at the levels of C_N–Zr_Al in wurtzite AlN", "Capture at the (+1/0) level of C_N in wurtzite AlN, alone and with a neighbouring defect", "Capture at the (+1/0) level of Zr_Al in wurtzite AlN, alone and with a neighbouring defect"], "method": "Every value is calculated by DFT, and not measured, in our plane-wave PAW DFT code. Each is under its method's name: the screened hybrid HSE06; DD-r²SCAN, which is r²SCAN with a share of 1/ε∞ = 0.236 of unscreened exact exchange; the middle-range hybrid HISS; or plain r²SCAN, whose gap is too narrow. The cell has 160 sites, on r²SCAN's lattice, with one mean-value k-point and smooth cutoffs centred on 480 eV (HSE06 and HISS) and 510 eV (DD-r²SCAN and r²SCAN). Each charge's start came from a search of many sites, shapes and spins in r²SCAN and HSE06, on an earlier build. HSE06 relaxed those starts. To find two states that a downhill path joins, one charge's structure is then given the other charge and relaxed. Each method relaxed both states at those spins, and followed each along the line through the minima, with closed shells kept unpolarised. Lower electronic states were searched for at both minima's structures, and not at the other points. The points take a looser SCF tolerance than the default, which moved a test's energy by under 0.2 meV. Where the carrier leaves its orbital on the defect, the difference of the two curves is extended as a straight line. Levels have Kumagai and Oba's correction (Phys. Rev. B 89, 195205), and count from that method's own band edges. The ions beyond the cell are added, as a second vibration that a point charge displaces, to the relaxation energies, Huang–Rhys factors, light, barriers and cross-sections. Cross-sections follow Alkauskas, Yan and Van de Walle (Phys. Rev. B 90, 075202), on each method's anharmonic curves. All take HSE06's electron–phonon coupling with the bands within 26 meV of the edge, uncorrected for the cell's charge, and a point charge's Sommerfeld factor at HSE06's harmonic mean mass. That analysis is by our own code. There is no spin–orbit coupling, dispersion term, vibrational entropy or narrowing of the gap by vibrations.", "lab_check": {"result": "This kind missed most of the marks that were set before it was compared with measurements. Only its levels passed. The figures are HSE06's, mostly for Si, Ge and GaN, and no gate oxide or silicon nitride was checked.", "levels": "Passed in HSE06 and DD-r²SCAN, and missed in the other two. 55 of 57 were found, and missed by 0.13 eV on average (10% of the gap), and by up to 0.67. DD-r²SCAN's missed by 0.13, HISS's by 0.18 and r²SCAN's by 0.28. Differences within a host missed by 0.14 eV, which is 90% of their mean size, though those over 0.2 eV had the right sign in 93% of pairs. The only three in oxides (Ga₂O₃ and ZnO) were all about 0.4 eV too shallow (34 to 71% of their depth). HSE06's gaps of GaN and AlN are 8% too narrow, and the other hybrids' 5 to 16% too wide. Oxides' gaps may be further off.", "relaxation_energies": "Missed. 20 were too large by 0.17 eV on average (53% of the measured mean), as an offset and not a factor, and the other hybrids' were larger still. In GaN about 0.07 eV of that comes from how the measured ones are defined. Changes within a host were good to 28%, and those over 0.1 eV had the right sign in 96% of pairs. Ten phonon energies were 37% too low, largely as they leave out the ions beyond the cell.", "light": "Missed. All 16 energies were too low, by 0.45 eV on average (17%; DD-r²SCAN's missed by 12% and HISS's by 11%) and by up to 1.3 in ZnO, though changes over 0.2 eV within a host all had the right sign. Ten widths in GaN were within 11% on average, but their order was unreliable.", "cross_sections": "Missed badly. 30 of 44 got a value. The 16 that release under three times their relaxation energy were off by a median factor of 10, and by up to 10⁵. The other 14 were off by a median factor of about 6,000, and by up to 10¹⁰ or more, nearly all too low, as were all 7 at attractive centres.", "barriers": "Missed. The cross-sections' own had a value for only 11, which missed by 0.02 eV on average, or as much as their size. Of the 16 classical barriers on the curves, 8 were under 0.1 eV, and the rest were 0.12 to 2.3 eV. So a high barrier or a small cross-section here doesn't show that the real capture is slow."}, "known_error": "A random sample, of 69 levels of 25 defects, was repeated in HSE06 in a cell about twice as large, at one k-point. In gaps over 2 eV the levels moved by 0.3% of the gap on average, the relaxation energies by 1.5% of their mean and the barriers by 5% of theirs. In narrower gaps those were 1.3%, 7% and 27%, the last mostly in a few cases. Cross-sections typically moved under twofold, but at worst by over 10⁵ (in Ge). By the later, fuller set of those repeats, about one in nine distances between the minima, and one in seven Huang–Rhys factors, moved by 10% or more. Searching 26 crossings in all coordinates changed their barriers by about 20% of their mean, and lowered 5 by over 0.1 eV. In a small cell, VASP's HSE06 repeated 172 sums of the two relaxation energies to 0.3% of their mean in the wider gaps, and to 0.5% in the narrower. In one more it ended in another electronic state, and was 55% higher. A barrier that rests on an extended curve is rough. Searching 61 defects again, with three times the random moves, found a lower state at 7 of their 183 stable charges (4%).", "definitions": "Q is the mass-weighted distance along the straight line from the higher charge's minimum (x = 0) to the lower's (x = 1). A charge's relaxation energy is its energy at the other's structure above its own minimum. Its phonon energy is from the cell's curvature along Q about that minimum, and its Huang–Rhys factor counts the phonons in its relaxation. A barrier on the curves is the least classical energy at which the two states meet, with the carrier at its band's edge. Tunnelling or a crossing off the line can make a real activation energy far lower, and a repulsive centre's field adds to it. Marcus's is (released − λ)²/4λ, for the mean relaxation energy λ, where the two are within twofold. A capture is inverted if it releases more than the final charge's relaxation energy. Light's energies are vertical ones, between the level and that band's edge. They're given where they lie in the gap and both charges keep the carrier on the defect, and don't show that it glows. A width is at half height, for a Gaussian. It takes one vibration along the line for all those in the cell, and so is narrower than they would give wherever soft and stiff ones both take part. A cross-section is for direct capture by many phonons alone, into one final structure, and is the coefficient over √(3kT/m), with the density-of-states mass. It leaves out capture through excited or hydrogen-like states, other vibrations, Auger capture and light, so a real one can be far larger. The carrier is taken to be in its band, though many oxides trap holes by themselves. A host's atom between the sites, with an empty site beside it, has sometimes just swung aside by about 1 Å, with its bonds whole. A small v is a vacancy.", "band_gap_eV": {"HSE06": 5.59, "DD-r²SCAN": 6.65, "HISS": 6.62, "r²SCAN": 4.91}, "level_above_valence_band_eV": {"HSE06": 1.13, "DD-r²SCAN": 1.68, "HISS": 1.61, "r²SCAN": 0.68}, "distance_between_the_minima_u½Å": {"HSE06": 1.31, "DD-r²SCAN": 1.24, "HISS": 1.22, "r²SCAN": 1.28}, "longest_move_of_an_atom_Å": {"HSE06": 0.13, "DD-r²SCAN": 0.12, "HISS": 0.12, "r²SCAN": 0.13}, "part_of_each_relaxation_energy_from_ions_beyond_the_cell_eV": 0.2, "states": [{"charge": 1, "net_spin_μB": 1, "structure_in_HSE06": "One C lies on a 4-fold site of N, with 3 Al at 1.97 to 1.98 Å and 1 Zr at 2.10 Å. One Zr lies on a 4-fold site of Al, with 3 N at 2.04 Å and 1 C at 2.10 Å. Those two atoms are 2.10 Å apart.", "relaxation_energy_eV": {"HSE06": 0.69, "DD-r²SCAN": 0.72, "HISS": 0.74, "r²SCAN": 0.64}, "phonon_energy_meV": {"HSE06": 49, "DD-r²SCAN": 53, "HISS": 55, "r²SCAN": 48}, "Huang_Rhys_factor": {"HSE06": 12.0, "DD-r²SCAN": 12.0, "HISS": 12.0, "r²SCAN": 11.0}}, {"charge": 0, "net_spin_μB": 0, "structure_in_HSE06": "One C lies on a 4-fold site of N, with 3 Al at 1.92 Å and 1 Zr at 2.04 Å. One Zr lies on a 4-fold site of Al, with 1 C at 2.04 Å and 4 N at 2.06 to 2.92 Å. Those two atoms are 2.04 Å apart.", "relaxation_energy_eV": {"HSE06": 0.71, "DD-r²SCAN": 0.73, "HISS": 0.76, "r²SCAN": 0.67}, "phonon_energy_meV": {"HSE06": 50, "DD-r²SCAN": 54, "HISS": 56, "r²SCAN": 50}, "Huang_Rhys_factor": {"HSE06": 12.0, "DD-r²SCAN": 12.0, "HISS": 12.0, "r²SCAN": 11.0}}], "electron_capture": {"reaction": "C_N–Zr_Al(+1) + e⁻ → C_N–Zr_Al(0)", "centre": "attractive", "energy_released_eV": {"HSE06": 4.46, "DD-r²SCAN": 4.96, "HISS": 5.01, "r²SCAN": 4.22}, "barrier_on_the_curves_eV": {"HSE06": "over 2.5", "DD-r²SCAN": "over 2.5", "HISS": "over 2.5", "r²SCAN": "over 2.5"}, "Marcus's_barrier_eV": {"HSE06": "over 2.5", "DD-r²SCAN": "over 2.5", "HISS": "over 2.5", "r²SCAN": "over 2.5"}, "emitted_light_eV": {"HSE06": 3.75, "DD-r²SCAN": 4.23, "HISS": 4.25, "r²SCAN": 3.55}, "its_width_at_0_K_eV": {"HSE06": 0.52, "DD-r²SCAN": 0.53, "HISS": 0.54, "r²SCAN": 0.51}, "absorbed_light_that_frees_the_carrier_eV": {"HSE06": 5.15, "DD-r²SCAN": 5.68, "HISS": 5.76, "r²SCAN": 4.87}, "doubts_on_the_cross_section": "In HSE06 the capture releases over three times its relaxation energy, where one vibration gives far too little, and other routes usually take over. An attractive centre often captures much faster through its hydrogen-like states.", "direct_multiphonon_cross_section_at_300_K_cm²": {"HSE06": "under 1e-24", "DD-r²SCAN": "under 1e-24", "HISS": "under 1e-24", "r²SCAN": "under 1e-24"}, "in_HSE06": {"coupling_eV_per_u½Å": 0.016, "coupling_taken_at": "C_N–Zr_Al(0)", "Sommerfeld_factor_at_300_K": 11.0}}, "hole_capture": {"reaction": "C_N–Zr_Al(0) + h⁺ → C_N–Zr_Al(+1)", "centre": "neutral", "energy_released_eV": {"HSE06": 1.13, "DD-r²SCAN": 1.68, "HISS": 1.61, "r²SCAN": 0.68}, "barrier_rests_on_an_extended_curve_in": "r²SCAN", "barrier_on_the_curves_eV": {"HSE06": 0.08, "r²SCAN": 0.0}, "Marcus's_barrier_eV": {"HSE06": 0.07, "DD-r²SCAN": 0.32, "HISS": 0.24, "r²SCAN": 0.0}, "emitted_light_eV": {"HSE06": 0.44, "DD-r²SCAN": 0.97, "HISS": 0.86}, "its_width_at_0_K_eV": {"DD-r²SCAN": 0.52, "HISS": 0.54}, "absorbed_light_that_frees_the_carrier_eV": {"HSE06": 1.84, "DD-r²SCAN": 2.42, "HISS": 2.36, "r²SCAN": 1.36}, "direct_multiphonon_cross_section_at_300_K_cm²": {"HSE06": 1.1e-15, "DD-r²SCAN": 1.3e-17, "HISS": 4.4e-17, "r²SCAN": 4.3e-15}, "its_range_among_the_hybrids_in_decades": 1.9, "in_HSE06": {"coupling_eV_per_u½Å": 0.029, "coupling_taken_at": "C_N–Zr_Al(+1)", "Sommerfeld_factor_at_300_K": 1.0, "coefficient_at_300_K_cm³_per_s": 1e-08, "cross_section_cm²": {"150 K": 1.3e-15, "450 K": 1.1e-15}, "its_activation_energy_near_300_K_eV": 0.0}}, "agreement_between_methods": {"the_level_lies": {"in the gap's lower half": "HSE06, DD-r²SCAN, HISS and r²SCAN"}, "the_lower_barrier_on_the_curves_is": {"the hole's": "HSE06, DD-r²SCAN, HISS and r²SCAN"}, "the_electron's_capture_is": {"inverted": "HSE06, DD-r²SCAN, HISS and r²SCAN"}, "the_hole's_capture_is": {"inverted": "HSE06, DD-r²SCAN, HISS and r²SCAN"}, "range_of_λ_among_the_hybrids_as_percent_of_its_mean": 7}, "atoms_in_HSE06": {"orbital_that_takes_the_carrier": "By Löwdin's projections at x = 0.5 and one k-point, which can make like atoms differ, it has 54% on C1 (mostly p) and 18% on Zr1 (mostly d), and 3% on the half of the atoms that is furthest from the defect.", "bonds_and_near_distances_that_change_most_Å_from_+1_to_0": ["N7–Zr1 2.980 → 2.921", "C1–Zr1 2.097 → 2.040", "Al3–C1 1.975 → 1.921", "Al2–C1 1.974 → 1.920", "Al1–C1 1.974 → 1.920", "N8–Al3 1.874 → 1.905"], "columns": "atom | place at x = 0, in Å from the defect's middle | move to x = 1, in Å | moments at x = 0 and 1, in μB | Bader charges likewise", "nearest_atoms": ["C1 | 0.00 0.00 1.05 | 0.00 0.00 -0.13 | 0.51 0.00 | -2.21 -2.70", "Zr1 | 0.00 0.00 -1.05 | 0.00 0.00 -0.07 | 0.18 0.00 | 2.27 2.23", "Al1 | 1.67 0.96 1.48 | -0.08 -0.04 0.00 | 0.03 0.00 | 2.46 2.46", "Al2 | -1.67 0.97 1.48 | 0.08 -0.04 0.00 | 0.03 0.00 | 2.46 2.46", "Al3 | 0.00 -1.93 1.48 | 0.00 0.09 0.00 | 0.03 0.00 | 2.46 2.46", "N1 | -1.68 0.97 -1.66 | -0.03 0.02 -0.03 | 0.00 0.00 | -2.26 -2.29", "N2 | 1.68 0.97 -1.66 | 0.03 0.02 -0.03 | 0.00 0.00 | -2.26 -2.29", "N3 | 0.00 -1.95 -1.66 | 0.00 -0.04 -0.03 | 0.00 0.00 | -2.26 -2.29", "N4 | 1.57 0.91 3.37 | 0.01 0.01 0.02 | 0.05 0.00 | -2.45 -2.49", "N5 | 0.00 -1.81 3.37 | 0.00 -0.01 0.02 | 0.05 0.00 | -2.45 -2.49", "N6 | -1.57 0.91 3.37 | -0.01 0.01 0.02 | 0.05 0.00 | -2.45 -2.49", "N7 | 0.00 0.00 -4.03 | 0.00 0.00 -0.01 | 0.01 0.00 | -2.47 -2.48", "N8 | 1.57 -2.73 0.86 | -0.01 0.00 0.01 | 0.00 0.00 | -2.48 -2.49"]}, "curves_in_HSE06": {"columns": "x | Q in u½Å | the cell's energy in eV above its own minimum, of C_N–Zr_Al(+1) | of C_N–Zr_Al(0). Brackets mark a point that the curve leaves out, as one charge's electrons are changing their state there or before it, and a dash one that wasn't obtained.", "points": ["-2.32 | -3.04 | 2.593 | 5.347", "-1.70 | -2.22 | 1.396 | 3.581", "-1.11 | -1.45 | 0.598 | 2.216", "-0.53 | -0.70 | 0.140 | 1.189", "0.00 | 0.00 | 0.000 | 0.509", "0.25 | 0.33 | 0.031 | 0.287", "0.50 | 0.65 | 0.122 | 0.128", "0.75 | 0.98 | 0.275 | 0.032", "1.00 | 1.31 | 0.487 | 0.000", "1.52 | 1.99 | 1.114 | 0.141", "2.08 | 2.72 | (1.974) | 0.601", "2.64 | 3.46 | – | 1.401", "3.24 | 4.24 | – | 2.600"]}, "host_crystal": {"primitive_cell_Å": ["3.1071 0.0000 0.0000", "-1.5536 2.6908 0.0000", "0.0000 0.0000 4.9789"], "supercell_matrix": [[-4, 0, 0], [1, -2, 2], [2, 5, 0]], "nearest_image_Å": 12.4, "means_over_directions_in_r²SCAN": {"optical_permittivity": 4.24, "static_permittivity": 8.23, "mean_longitudinal_optical_phonon_meV": 113}, "masses_of_one_band_and_valley_in_HSE06": {"electron": {"density_of_states": 0.3, "harmonic_mean": 0.3}, "hole": {"density_of_states": 1.6, "harmonic_mean": 0.64}}}, "run_times": ["HSE06 relaxation and search for lower electronic states in our DFT code, 3 runs (160 atoms): 16 to 21 s each on one H100.", "HSE06 in our DFT code: both charges' relaxations, the points of both curves, and the searches for lower electronic states (160 atoms): 126 s on one H100.", "HSE06 relaxation of the perfect supercell, and band edges in the primitive cell, in our DFT code (160 atoms): 16 s on one H200.", "HSE06 electron–phonon couplings with the band edges in our DFT code (160 atoms): 88 s on one H100.", "DD-r²SCAN in our DFT code: both charges' relaxations, the points of both curves, and the searches for lower electronic states (160 atoms): 142 s on one H100.", "DD-r²SCAN relaxation of the perfect supercell, and band edges in the primitive cell, in our DFT code (160 atoms): 17 s on one H200.", "HISS in our DFT code: both charges' relaxations, the points of both curves, and the searches for lower electronic states (160 atoms): 179 s on one H100.", "HISS relaxation of the perfect supercell, and band edges in the primitive cell, in our DFT code (160 atoms): 34 s on one H200.", "r²SCAN in our DFT code: both charges' relaxations, the points of both curves, and the searches for lower electronic states (160 atoms): 603 s on 32 vCPUs (AMD EPYC 9755).", "r²SCAN relaxation of the perfect supercell, and band edges in the primitive cell, in our DFT code (160 atoms): 12 s on one H200."]}